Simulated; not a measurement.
{"fragment": "CH2C(O)CHCCH", "formula": "C5H4O", "covered_by": "Al*, 12 in the cell, or 11.7 a nm²", "face": "IrAl(110)", "about": "Part of a network of reactions for the thermal atomic layer deposition of IrAl on itself. The slab was cut from the crystal at rev-vdW-DF2's lattice (a = 3.006 Å), and is 6.5 Å thick, with its lowest 50% of atoms held and Al and Ir outermost. In rev-vdW-DF2 it had the lowest surface energy, by only 1 to 3%, of 8 endings of 5 low-index faces that aren't polar, each in its smallest cell, at chemical potentials midway between those of the film's equilibria with its two neighbouring solids. In rev-vdW-DF2's tests of this slab with Cl, CO and an adatom, a finer k-mesh than the energies' moved an energy of adsorption by up to 0.04 eV (2.2%), a wider cell (where the site was the same) by 0.02 eV (1.0%), and more held layers by 0.08 eV (4.1%), where the percentages are of those energies' mean size.", "method": "Plane-wave PAW DFT in our DFT code. rev-vdW-DF2 made the structures and vibrations, from starts that learned potentials proposed, and r²SCAN+rVV10, optB88-vdW and RPBE are single points on those structures. optB88-vdW is close kin to rev-vdW-DF2, so their agreement shows little. RPBE has no dispersion, so it binds large fragments too weakly, to the slab and to each other. A star marks what is adsorbed. Energies are electronic, with no zero-point energy unless they say so. PET-MAD ran with D3 dispersion. The slab is Al32Ir32, with its lowest 32 atoms held, in a cell of 1.02 nm² by 25 Å, with a dipole correction. Its k-mesh is 2×2 shifted for structures and 3×3 for energies, which are extrapolated from a Gaussian smearing of 0.2 eV. Each energy had a search for lower electronic states. rev-vdW-DF2's also tested for a magnet, and the other methods have spin only where it found one. In a bond or a structure the slab's atoms are marked (s) and the layer's (l), and z is from the slab's highest atom under the layer alone. Atoms count as bonded within 1.22 times the sum of their covalent radii plus 0.1 Å, and hollows of different stacking aren't told apart. Wavenumbers are with the slab held still, so by the reduced mass the stretch of a bond to one of its atoms is too low, by up to about half where that atom is much the lighter. The layer is held still too, so the stretch of a heavy atom's bond to one of its light atoms can be several times too low. The layer serves as the surface. Its atoms stay near their places in the lowest arrangement found in which all touch the slab, and none of the slab's moves by over about 1.8 Å. Each energy is taken against that layer alone. Whatever the equation names is added to the whole layer. Whether such a layer would form, or last at a process's temperature, isn't tested here.", "the_layer_alone_in_rev-vdW-DF2": {"copies_by_their_bonds": {"Al to 2 Al and 2 Ir": 8, "Al to 2 Al": 4}, "contacts_of_bonding_length_between_copies": {"Al–Al": 24}}, "known_errors": ["Against 9 binding energies of H, O and small molecules on Ru, Rh and Ir, derived from measurements, the mean absolute error was 0.33 eV (29% of the mean size) in rev-vdW-DF2, 0.49 (43%) in r²SCAN+rVV10, 0.33 (29%) in optB88-vdW and 0.29 (25%) in RPBE. In rev-vdW-DF2, all of them were too strong. RPBE's error is mostly that of NH₃ and two alkanes, which it binds too weakly or not at all. In rev-vdW-DF2, 7 differences between them of over 0.2 eV (0.61 on average) were 25% off, and 100% had the right sign. So rev-vdW-DF2 missed our pass mark (0.2 eV and 25%, with differences under 50% off and 85% right in sign). Trends between faces are barely tested. No measured case had a halogen, a precursor or a large ligand, or was on Mo or a compound.", "That check is of clean faces. Among spectators only two values were checked, water's binding among O on Ru and CO's barrier to burning among O on Rh (with 0.44 of a layer, against the measured 0.5), and the mean absolute error was 0.18 eV (20% of the mean size) in rev-vdW-DF2, 0.33 (37%) in r²SCAN+rVV10, 0.18 (21%) in optB88-vdW and 0.27 (30%) in RPBE. These are too few for a pass.", "A lower arrangement may exist. A fragment that is no step's reactant has seldom had such a start.", "Of 161 random states and tops on covered faces, a search twice as long from another seed found one lower by over 0.1 eV for 29 (18%), by 1.12 eV at most, and only a higher one for 25. It found one for 1 of the 2 that had none.", "In 14 random cases with no spin in the narrower cells, VASP's r²SCAN+rVV10 gave the saddles' heights over their two ends within 0.008 eV of this program's on average (1.0% of their mean size), and 0.04 eV at worst."], "search": "The learned potential PET-MAD relaxed 112 starts, and then 96 changes to the lowest. Another learned potential relaxed the lowest again, with more starts. DFT relaxed 6 of the proposed structures. The given state is from one that was taken from the path of a step.", "reaction": "5 CH4(g) + H2O(g) → CH2C(O)CHCCH* + 9 H2(g)", "its_energy_eV": {"covered": {"rev-vdW-DF2": 4.25, "r²SCAN+rVV10": 4.9, "optB88-vdW": 3.88, "RPBE": 6.07, "range": "2.19 eV, 46% of their mean size (1.02 eV without RPBE)", "signs": "agree"}, "clean": {"rev-vdW-DF2": 5.07, "r²SCAN+rVV10": 5.55, "optB88-vdW": 5.11, "RPBE": 7.06}}, "rise_from_the_clean_face_eV": {"rev-vdW-DF2": -0.81, "r²SCAN+rVV10": -0.65, "optB88-vdW": -1.23, "RPBE": -0.99, "range": "0.58 eV, 63% of their mean size (0.58 eV without RPBE)", "signs": "agree"}, "in_rev-vdW-DF2": {"bonded": "C to 2 Al (×2); C to 1 Al (×2); O to 2 Al", "bonded_on_the_clean_face": "C to 2 Al and 1 Ir (×2); C to 1 Ir (×2); C to 1 Al; O to 1 Al", "bonds_to_the_slab_Å": {"C1–Al(l)": [2.02, 2.12], "C3–Al(l)": [2.03, 2.34], "C6–Al(l)": [2.38], "C7–Al(l)": [2.1], "O10–Al(l)": [1.87, 2.03]}, "own_bonds_Å": {"C1–C3": 1.42, "C3–C4": 1.44, "C4–C6": 1.38, "C6–C7": 1.45, "C6–O10": 1.4}, "bader_charge_e": -3.31, "bader_charges_e": {"C1": -1.09, "C3": -0.74, "C4": -0.04, "C6": 0.39, "C7": -0.5, "O10": -1.41}, "work_function_eV": {"the_layer_alone": 4.43, "with_it": 3.99}, "structure_Å": "C1 0.00 0.00 3.56; H2 0.40 -0.19 4.57; C3 -1.20 0.76 3.52; C4 -1.76 1.39 4.68; H5 -1.36 1.23 5.68; C6 -2.73 2.36 4.51; C7 -3.10 3.51 5.29; H8 -2.56 3.66 6.23; H9 -4.18 3.66 5.40; O10 -3.24 2.53 3.21; Al(l) 0.74 1.79 2.70; Al(l) 0.92 -1.04 2.09; Al(l) -2.33 1.46 1.98; Al(l) -2.78 4.49 3.47"}, "doubts": ["Some of these results are doubtful; see the notes after them."], "notes_on_the_results": {"doubts": ["CH2C(O)CHCCH* moves an atom of the slab or the layer by 1.1 Å, so it doesn't simply lie on the face as that was cut."]}, "run_times": ["a search for a fragment's layers with the learned potential PET-MAD (84 atoms): 885 s on 16 vCPUs (AMD EPYC).", "anneals by molecular dynamics, and relaxations with a learned potential, and not DFT (76 atoms): 99 s on one shared H100.", "relaxations with a learned potential, and not DFT, 2 runs (76 to 86 atoms): 1 to 28 s each on one shared H100.", "rev-vdW-DF2 relaxation of a slab in our DFT code, 11 runs (76 to 86 atoms): 48 to 175 s each on 16 vCPUs (AMD EPYC, Intel Xeon).", "rev-vdW-DF2 single point on a slab in our DFT code, with a search for lower electronic states, 4 runs (76 to 86 atoms): 48 to 728 s each on 16 vCPUs (AMD EPYC, Intel Xeon).", "a search for a fragment's poses with the learned potential PET-MAD (86 atoms): 1,347 s on 16 vCPUs (Intel Xeon).", "r²SCAN+rVV10 single point on a slab in our DFT code, with a search for lower electronic states, 2 runs (76 to 86 atoms): 179 to 244 s each on 16 vCPUs (Intel Xeon).", "optB88-vdW single point on a slab in our DFT code, with a search for lower electronic states, 2 runs (76 to 86 atoms): 76 to 125 s each on 16 vCPUs (Intel Xeon).", "RPBE single point on a slab in our DFT code, with a search for lower electronic states, 2 runs (76 to 86 atoms): 25 to 55 s each on 16 vCPUs (AMD EPYC, Intel Xeon).", "rev-vdW-DF2 force constants of an adsorbate by finite differences in our DFT code, 2 runs (86 atoms): 394 to 1,077 s each on 16 vCPUs (AMD EPYC, Intel Xeon)."]}